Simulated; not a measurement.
{"series": "Core levels of the products of the adsorption of the hydrides of Ge, As, Se and Br on hydroxylated monoclinic ZrO₂(-111), with 4.5 bridging OH per nm²", "what_changes": "the element", "about": "These values are gathered from the members' own records, and the series may have further members that aren't given here. A pair of members is compared in the methods that have both. The methods disagree on it if two put it in opposite orders, each by more than any stated margin, and it's otherwise too close to tell if one is within that margin. Signs are counted likewise. A percentage is null where the mean size is within the margin. Agreement between methods doesn't show that they're right.", "quantities": [{"quantity": "shift of the named atom's line from the free molecule's, in eV", "methods_and_checks": ["Plane-wave PAW DFT in VASP 6.6.1, as the difference of total energies with and without a core hole, corrected on a surface for the hole's periodic images. Each functional takes the same structure, which r²SCAN+rVV10 in our DFT code relaxed, mostly from a learned potential's proposal. Each element's binding energies are tied to one measured line, so the functionals' agreement on their size shows little, and it's their changes between members that test them. The runs have a frozen core, and on our test molecules r²SCAN's 2p shifts of Al, Si, P and S were on average 6 to 7% larger than all-electron PySCF's, by up to 0.6 eV, and some metals' were off by as large a share or more. A small shift whose initial- and final-state parts nearly cancel can be off by a larger one. A member with unlike atoms of an element gives the sort that its note names. Unless the quantity names an element, that atom can be of another element from one member to the next, as the one that binds comes first. Outside metals each face has its own zero, its vacuum level, so a change of binding energy between faces includes that of their potentials, and spectra wouldn't show it as it stands. Members can differ in their site and coverage, and their own records have the known errors."], "members": [{"member": "H2Se", "note": "3d5/2 of Se in HSe, bonded to H, and to Zr of the surface; counted from free H2Se's Se bonded to 2 H; its sort is unchecked against measurements", "r²SCAN": -3.63, "HSE06": -3.61, "PBEsol": -3.54}, {"member": "HBr", "note": "3d5/2 of Br, bonded to Zr of the surface; counted from free HBr's Br bonded to H; its sort is unchecked against measurements", "r²SCAN": -4.14, "HSE06": -4.13, "PBEsol": -4.06}], "agreement": {"margin": 0.1, "all methods": {"on_each_member's_sign": {"agree": 2, "disagree": 0}, "on_each_pair's_order": {"agree": 1, "disagree": 0}}, "HSE06 against r²SCAN": {"on_each_member's_sign": {"agree": 2, "disagree": 0}, "on_each_pair's_order": {"agree": 1, "disagree": 0}, "mean_difference": 0.015, "mean_absolute_difference_as_percent_of_the_mean_size": 0.4, "mean_absolute_difference_in_changes_between_members_as_percent_of_their_mean_size": 2.0}, "PBEsol against r²SCAN": {"on_each_member's_sign": {"agree": 2, "disagree": 0}, "on_each_pair's_order": {"agree": 1, "disagree": 0}, "mean_difference": 0.085, "mean_absolute_difference_as_percent_of_the_mean_size": 2.2, "mean_absolute_difference_in_changes_between_members_as_percent_of_their_mean_size": 2.0}}}, {"quantity": "shift from the substrate's own line, of a surface atom that the species has changed, in eV", "methods_and_checks": ["Plane-wave PAW DFT in VASP 6.6.1, as the difference of total energies with and without a core hole, corrected on a surface for the hole's periodic images. Each functional takes the same structure, which r²SCAN+rVV10 in our DFT code relaxed, mostly from a learned potential's proposal. Each element's binding energies are tied to one measured line, so the functionals' agreement on their size shows little, and it's their changes between members that test them. The runs have a frozen core, and on our test molecules r²SCAN's 2p shifts of Al, Si, P and S were on average 6 to 7% larger than all-electron PySCF's, by up to 0.6 eV, and some metals' were off by as large a share or more. A small shift whose initial- and final-state parts nearly cancel can be off by a larger one. A member with unlike atoms of an element gives the sort that its note names. Unless the quantity names an element, that atom can be of another element from one member to the next, as the one that binds comes first. Outside metals each face has its own zero, its vacuum level, so a change of binding energy between faces includes that of their potentials, and spectra wouldn't show it as it stands. Members can differ in their site and coverage, and their own records have the known errors."], "members": [{"member": "H2Se", "note": "3d5/2 of surface Zr bonded to 6 O, and to Se of the species; its sort is unchecked against measurements", "r²SCAN": -0.12, "HSE06": -0.13, "PBEsol": -0.11}, {"member": "HBr", "note": "3d5/2 of surface Zr bonded to 6 O, and to Br of the species; its sort is unchecked against measurements", "r²SCAN": 0.09, "HSE06": 0.09, "PBEsol": 0.09}], "agreement": {"margin": 0.1, "all methods": {"on_each_member's_sign": {"agree": 1, "disagree": 0, "too_close_to_tell": 1}, "on_each_pair's_order": {"agree": 1, "disagree": 0}}, "HSE06 against r²SCAN": {"on_each_member's_sign": {"agree": 1, "disagree": 0, "too_close_to_tell": 1}, "on_each_pair's_order": {"agree": 1, "disagree": 0}, "mean_difference": -0.005, "mean_absolute_difference_as_percent_of_the_mean_size": 4.8, "mean_absolute_difference_in_changes_between_members_as_percent_of_their_mean_size": 4.8}, "PBEsol against r²SCAN": {"on_each_member's_sign": {"agree": 1, "disagree": 0, "too_close_to_tell": 1}, "on_each_pair's_order": {"agree": 1, "disagree": 0}, "mean_difference": 0.005, "mean_absolute_difference_as_percent_of_the_mean_size": 4.8, "mean_absolute_difference_in_changes_between_members_as_percent_of_their_mean_size": 4.8}}}]}